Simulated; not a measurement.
{"formula": "NbW8", "space_group": "I4/mmm", "property": "optical response and colour of a metal", "method": {"name": "r²SCAN", "program": "dft", "known_error": "In our tests on 21 metals, its reflectance near 633 nm missed the measured one by 4 percentage points in the median, but by 19 to 28 in copper, TiN and AuAl₂, and in an earlier test by 38 in VN."}, "notes": ["The spectrum is that of independent particles, without local fields or spin–orbit coupling. The free electrons' damping isn't calculated, but taken as 0.1 eV. The transitions between bands are smeared by 0.1 eV, and their lifetimes, which would smooth peaks and dips, are left out.", "A reflectance is a flat surface's at normal incidence, and the colour is that of its mirror reflection in daylight. They and ε are means over polarisations. The film is free-standing and has that mean ε, and the sunlight is AM1.5G. The sphere is far smaller than the wavelength, and a value for a range is a mean over photon energy.", "The lowest plasmon is taken as the first energy at which ε₁ rises through zero with an ε₂ under 2, or under 5 if that zero is sharp."], "values": {"unscreened_plasma_energy_of_free_electrons_eV": 6.74, "least_unscreened_plasma_energy_over_polarisations_eV": 6.62, "polarisation_of_plasmon_and_onset": "none, as they are those of the mean ε", "lowest_plasmon_eV": null, "interband_onset_eV": null, "reflectance_percent": {"450 nm": 52, "550 nm": 56, "633 nm": 58, "650 nm": 58}, "permittivity_at_633_nm": {"ε1": 0.48, "ε2": 26}, "interband_ε2": {"0.5 eV": 28, "0.75 eV": 27, "1 eV": 26, "1.25 eV": 28, "1.5 eV": 28, "2 eV": 25, "3 eV": 20, "5 eV": 21}, "colour_CIELAB": {"L*": 79, "a*": 1, "b*": 4, "C*": 4}, "sunlight_absorbed_by_an_opaque_piece_percent": 38, "daylight_through_a_10_nm_film_percent": 19, "width_of_hyperbolic_range_eV": 0.0, "absorption_of_a_small_sphere_in_water_um2_per_um3": {"400 to 700 nm": 11, "700 to 1350 nm": 4.7}, "mean_interband_ε2_from_800_to_2500_nm": 27}, "structure": {"cell": {"a": 9.547, "c": 3.181}, "sites": [["Nb", "2a", 0, 0, 0], ["W", "8h", 0.3314, 0.3314, 0], ["W", "8i", 0.3342, 0, 0]], "relaxed_in": "r²SCAN", "starting_structure": "a calculated one from the Open Quantum Materials Database"}, "ground_state": {"method": "r²SCAN", "program": "dft", "energy_above_hull_meV_per_atom": 4, "magnetic_order": "none"}, "notes_on_the_results": {"notes": ["The free electrons' plasma energy is 6.74 eV (6.6 across c and 7.0 along c). The mean ε₁ first rises through zero at 1.73 eV, but with an ε₂ of 28 that is too damped to count as a plasmon. The mean ε has no plasmon up to 24 eV.", "Up to 8 eV, the mean ε₂ of the transitions between bands has a local peak of 27 at 5.4 eV. It is already over 1 at 0.3 eV, the lowest energy that is looked at, so no onset is given.", "The absorption of a small sphere of it in water has no strong, clear peak between 0.5 and 5 eV, but rises to 23 μm² per μm³ by 5 eV. The sphere's plasmon needs ε₁ near −3.5 and a small ε₂.", "From 1.64 eV to 1.90 eV, ε₁ is negative for one polarisation and positive for another. But to count as hyperbolic it has to be larger in size than ε₂ in both, and no such range is 0.05 eV wide. Within that stretch it comes nearest at 1.70 eV, where ε is −0.70 + 28i across c and 0.73 + 27i along c."]}, "run_times": {"this_property": ["r²SCAN single point with independent-particle optics (9 atoms, 648 k-points, 89 empty bands): 14 min on 4 vCPUs (AMD EPYC)."]}}